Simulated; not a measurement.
{"formula": "Ba3AlS4Cl", "space_group": "Pnma", "property": "spin–orbit splittings at the band edges", "method": {"name": "r²SCAN with spin–orbit coupling", "program": "dft", "known_error": "In our tests on 11 semiconductors with no atom heavier than tellurium, r²SCAN's split-off energies were typically 5% under the measured ones (in Carrier and Wei, arXiv:cond-mat/0403409), while its gaps are usually too narrow, and its spin splittings have had only one test against measurement (Sakano et al., arXiv:1205.3005)."}, "notes": ["The bands, and so the gap, were made self-consistent with spin–orbit coupling, with no atom moved.", "The crystal has an inversion, which with time reversal keeps every level twofold, so no band's spins are split.", "Coordinates of k are in the reciprocal axes of the conventional cell.", "The remaining notes are on the crystal's structure and ground state.", "The gap in r²SCAN+rVV10 is typically 20 to 30% too narrow, by our tests."], "values": {"r²SCAN_gap_without_the_coupling_eV": 3.65, "r²SCAN_gap_with_the_coupling_eV": 3.65, "valence_top_at": "zone-boundary point k = (0.5, 0, 0.5)", "conduction_bottom_at": "Γ", "valence_spin_splitting_meV": 0, "valence_spin_splitting_coefficient_α_eV_Å": 0, "conduction_spin_splitting_meV": 0, "conduction_spin_splitting_coefficient_α_eV_Å": 0}, "structure": {"cell": {"a": 12.223, "b": 9.564, "c": 8.426}, "sites": [["Ba", "4c", 0.0207, 0.25, 0.0888], ["Ba", "8d", 0.1677, 0.0209, 0.5865], ["Al", "4c", 0.3945, 0.25, 0.8112], ["S", "4c", 0.2151, 0.25, 0.8644], ["S", "4c", 0.4925, 0.25, 0.0349], ["S", "8d", 0.0723, 0.5503, 0.1884], ["Cl", "4c", 0.2687, 0.25, 0.3318]], "relaxed_in": "r²SCAN+rVV10", "starting_structure": "a measured one from the Crystallography Open Database"}, "ground_state": {"method": "r²SCAN+rVV10", "program": "dft", "energy_above_hull_meV_per_atom": 0, "magnetic_order": "none"}, "notes_on_the_results": {"notes": ["Without the coupling, neither edge is a threefold level that lies clear of the other bands, so no split-off energy is given."]}, "run_times": {"this_property": ["r²SCAN single point (36 atoms, 12 k-points): 26 s on 4 vCPUs (AMD EPYC).", "r²SCAN single point (36 atoms, 54 k-points): 25 s on 16 vCPUs (AMD EPYC).", "r²SCAN single point with band energies, 3 runs (36 atoms, 12 k-points): from 14 s (bands at 7 k-points) to 42 s (bands at 48 k-points) on 16 vCPUs (AMD EPYC), summing to 79 s.", "r²SCAN+SOC single point with band energies (36 atoms, 12 k-points, with a search for the band edges over many further k-points): 75 s on 16 vCPUs (AMD EPYC).", "Together these used 49 vCPU-minutes."]}}